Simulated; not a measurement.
{"material": "amorphous Ge₁₇In₁₂Te₇₁", "nominal_atomic_percent": {"Ge": 17.0, "In": 12.0, "Te": 71.0}, "how_its_cells_were_made": "A learned potential (a NEP) cooled 6 melts of about 100 atoms (starting temperature 1200 K) at 0.7 K/ps, under 0.3 GPa, and another, PET-MAD, annealed them. VASP, in r²SCAN+rVV10 without spin, then relaxed each glass's atoms and volume at 0 K. The melts were cooled under a load, which was chosen to bring six trial glasses near their measured densities. So fast a quench leaves more disorder than a real glass has, and the composition may really crystallise or unmix.", "cells": 6, "density": {"method": "The volume that VASP's r²SCAN+rVV10 gave after the learned potential's quench.", "known_error": "It was about 4% under the measured density in 32 chalcogenide glasses and films.", "g_per_cm3": 5.6}, "thermal_conductivity": {"method": "Calculated by the harmonic theory of Allen and Feldman, in r²SCAN+rVV10 without spin, by our plane-wave PAW DFT code. That relaxed each cell's atoms again at its volume, to 0.003 eV/Å, and found its force constants by perturbation theory, at 300 eV and Γ. They were interpolated to 4×4×4 wavevectors, with the long-ranged forces of the Born charges. Those forces are left out in cell 1, where the filled and empty levels at that k-point, which may be a defect's, lie within 0.5 eV, and the levels there are smeared by 0.05 eV. A mode's diffusivity sums its couplings to the others by the heat flux, and we gave that sum's delta function a Gaussian's standard deviation of 0.28 to 0.29 meV, which is four spacings of the lower half of the modes. The modes have Bose–Einstein statistics, and the structure is frozen at every temperature. Anharmonicity, the long free paths of sound waves, any electrons' heat and a film's interfaces are left out.", "known_error": "It usually reads low, and it failed its check on changes. For about 35 chalcogenide glasses and films at room temperature, it gave a median of about 0.75 of the measured value, and 0.6 to 1.15 for eight in ten. Most bulk selenides read about 0.7, as did Ge₂Sb₂Te₅, the best-measured film, while one laboratory's films and two Te-rich glasses mostly read high. It followed the changes among bulk Ge–Ga–Se glasses, but among like tellurides it did worse than assuming none. Other temperatures are unchecked, and many such glasses soften or crystallise below 600 K.", "numerical_tests": "In tests on about ten chalcogenide cells, another k-point moved the value at 300 K by up to 4%, and the recommended 500 eV by about 1% at most. Leaving out the Born charges' forces lowered it by 2 to 6%. VASP's force constants, with our own sum, gave 7% more in one cell. Twice the atoms moved GeSe₂'s by −1 ± 3%.", "cautions": ["Some of these results are doubtful; see the notes after them."], "at_300_k_w_per_m_k": 0.132, "its_standard_error_over_the_cells": 0.003, "by_cell_at_300_k_w_per_m_k": {"1": 0.144, "2": 0.134, "3": 0.131, "4": 0.13, "5": 0.12, "6": 0.136}, "thermal_diffusivity_at_300_k_mm2_per_s": 0.114, "by_temperature_w_per_m_k": {"100 K": 0.125, "150 K": 0.129, "200 K": 0.131, "250 K": 0.132, "300 K": 0.132, "400 K": 0.133, "500 K": 0.133, "600 K": 0.133}, "notes_on_the_results": {"cautions": ["In cells 1 and 5, some interpolated modes away from Γ are imaginary, and are left out."]}}, "minimum_thermal_conductivity": {"method": "Cahill and Pohl's formula, for comparison, with the speeds of sound from Voigt's averages of VASP's r²SCAN+rVV10 elastic constants. For those a learned potential proposed how the ions follow a strain.", "known_error": "It reads high. For about 35 chalcogenides, the value at 300 K was a median 1.3 times the measured one, and 1.1 to 2.1 for eight in ten. Such cells' Young's moduli average about 14% under the measured ones, so the speeds are probably a little low.", "longitudinal_and_transverse_speeds_km_per_s": [2.28, 1.22], "at_300_k_w_per_m_k": 0.24, "at_high_temperature_w_per_m_k": 0.25}, "thermodynamics": {"method": "Our harmonic sums over the same r²SCAN+rVV10 modes of our DFT code, at constant volume.", "known_error": "They weren't checked against measurements. They leave out anharmonicity, expansion, the glass transition and the configurational entropy.", "heat_capacity_j_per_g_k": {"100 K": 0.174, "150 K": 0.194, "200 K": 0.202, "250 K": 0.206, "300 K": 0.208, "400 K": 0.211, "500 K": 0.212, "600 K": 0.212}, "vibrational_entropy_at_300_k_j_per_k_and_mole_of_atoms": 48.5, "zero_point_energy_mev_per_atom": 18.8}, "vibrations": {"method": "Our sums over the same harmonic r²SCAN+rVV10 modes and Allen–Feldman diffusivities of our DFT code, with the cells pooled. A participation ratio is 1 where all atoms share a mode's energy equally.", "known_error": "They weren't checked against measurements. In four cells of various glasses, VASP's wavenumbers agreed within about 5 cm⁻¹ (root mean square). So small a cell describes the lowest band poorly, and overstates a localised mode's participation ratio.", "columns": ["per cent of the modes", "their mean diffusivity in mm²/s", "per cent of the conductivity at 300 K", "their mean participation ratio at Γ", "per cent of the infrared intensity at Γ, by the Born charges of cells 2, 3, 4, 5 and 6"], "by_wavenumber_per_cm": {"0 to 20": [3.2, 0.481, 14.0, 0.34, 1.6], "20 to 40": [12.4, 0.255, 28.6, 0.48, 5.3], "40 to 60": [16.4, 0.175, 25.7, 0.48, 7.9], "60 to 80": [14.9, 0.122, 16.4, 0.43, 10.6], "80 to 100": [8.7, 0.073, 5.6, 0.25, 10.3], "100 to 120": [8.1, 0.044, 3.2, 0.2, 12.1], "120 to 140": [8.1, 0.037, 2.6, 0.19, 12.5], "140 to 160": [7.9, 0.027, 1.8, 0.15, 13.6], "160 to 180": [8.2, 0.019, 1.3, 0.11, 9.8], "180 to 200": [4.3, 0.009, 0.3, 0.06, 5.6], "200 to 220": [3.8, 0.007, 0.2, 0.05, 4.8], "220 to 240": [3.2, 0.006, 0.2, 0.04, 5.2], "240 to 260": [0.6, 0.0, 0.0, 0.03, 0.7], "260 to 280": [0.2, 0.0, 0.0, 0.02, 0.0]}}, "dielectric_response": {"method": "Perturbation theory in r²SCAN+rVV10 by our DFT code, on one shifted k-point, with the ions' part from the harmonic modes at Γ. One soft mode can dominate that part in a cell, so these are medians over cells 2, 3, 4, 5 and 6.", "known_error": "These weren't checked against measurements, and defect levels in a quenched cell's gap can inflate them. In 99 chalcogenide cells the electronic constant was a median 6% above that of a method in VASP, and the static one 9%. In cells 2, 3, 4, 5 and 6, the program warned that the k-points may be too few for this response.", "electronic_dielectric_constant": 16.1, "static_dielectric_constant": 38.2, "mean_born_charges_e": {"Ge": 2.24, "In": 2.88, "Te": -1.03}}, "run_times": ["r²SCAN+rVV10 relaxation, perturbation theory and Allen–Feldman sums in our DFT code (100 atoms): 2,693 s on 16 vCPUs (AMD EPYC).", "r²SCAN+rVV10 relaxation, perturbation theory with a field and Allen–Feldman sums in our DFT code, 5 runs (100 atoms): 2,945 to 4,116 s each on 16 vCPUs (AMD EPYC, Intel Xeon)."]}